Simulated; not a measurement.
{"formula": "CuAlO2", "space_group": "P6_3/mmc", "property": "shifts of the vibrations at Γ with pressure", "method": {"name": "harmonic modes at Γ, from force constants by perturbation theory in r²SCAN, in cells with 2% less and more volume, with the shape and atoms relaxed", "program": "The DFT code, with our own scripts for the modes and their slopes", "known_error": "In our tests on 14 insulators without moments, half of 62 measured slopes, all under 10 cm⁻¹ per GPa, were met within 0.4, and nine in ten within 1.1."}, "notes": ["A Grüneisen parameter is −d ln ν/d ln V, and a slope is that times the frequency over the bulk modulus, both at zero pressure and 0 K.", "In our tests, two codes' Grüneisen parameters differed by up to 0.15 for lines above 170 cm⁻¹, and mostly by up to 0.4 for those from 90 to 150, and none under 90 was compared. For a line near 90 cm⁻¹ that pressure softens fast, they were −5.9 and −4.4.", "Polar modes are taken at their transverse frequencies.", "The remaining notes are on the crystal's structure and ground state.", "r²SCAN puts Cu's and Ag's filled d levels too high, so such a compound's gap is typically 0.8 to 1.5 eV too narrow, and can close."], "values": {"highest_mode_slope_cm-1_per_GPa": 4.7, "highest_mode_gruneisen_parameter": 0.98, "least_gruneisen_parameter_of_modes_from_50_cm-1": -1.6, "modes": [{"frequency_cm-1": 77, "symmetry": "E2u", "allowed_in": "neither Raman nor infrared", "gruneisen_parameter": -1.6, "slope_cm-1_per_GPa": -0.7, "kinetic_energy_and_motion": "O 52%, Al 48%"}, {"frequency_cm-1": 108, "symmetry": "E2g", "allowed_in": "Raman", "gruneisen_parameter": -0.4, "slope_cm-1_per_GPa": -0.2, "kinetic_energy_and_motion": "Cu 99%"}, {"frequency_cm-1": 158, "symmetry": "E1u", "allowed_in": "infrared", "gruneisen_parameter": -0.5, "slope_cm-1_per_GPa": -0.4, "kinetic_energy_and_motion": "Cu 48%, Al 29%, O 23%"}, {"frequency_cm-1": 270, "symmetry": "B1g", "allowed_in": "neither Raman nor infrared", "gruneisen_parameter": 1.18, "slope_cm-1_per_GPa": 1.8, "kinetic_energy_and_motion": "Cu 91%"}, {"frequency_cm-1": 340, "symmetry": "B2u", "allowed_in": "neither Raman nor infrared", "gruneisen_parameter": 1.35, "slope_cm-1_per_GPa": 2.5, "kinetic_energy_and_motion": "Al 61%, O 39%"}, {"frequency_cm-1": 427, "symmetry": "E1g", "allowed_in": "Raman", "gruneisen_parameter": 1.14, "slope_cm-1_per_GPa": 2.7, "kinetic_energy_and_motion": "O 100%; stretches Al–O"}, {"frequency_cm-1": 442, "symmetry": "E2g", "allowed_in": "Raman", "gruneisen_parameter": 1.06, "slope_cm-1_per_GPa": 2.6, "kinetic_energy_and_motion": "O 99%; stretches Al–O"}, {"frequency_cm-1": 465, "symmetry": "A2u", "allowed_in": "infrared", "gruneisen_parameter": 1.29, "slope_cm-1_per_GPa": 3.3, "kinetic_energy_and_motion": "Cu 45%, Al 43%; stretches Cu–O"}, {"frequency_cm-1": 498, "symmetry": "E2u", "allowed_in": "neither Raman nor infrared", "gruneisen_parameter": 1.91, "slope_cm-1_per_GPa": 5.3, "kinetic_energy_and_motion": "Al 52%, O 48%; stretches Al–O"}, {"frequency_cm-1": 507, "symmetry": "E1u", "allowed_in": "infrared", "gruneisen_parameter": 1.83, "slope_cm-1_per_GPa": 5.1, "kinetic_energy_and_motion": "O 51%, Al 49%; stretches Al–O"}, {"frequency_cm-1": 696, "symmetry": "A2u", "allowed_in": "infrared", "gruneisen_parameter": 1.29, "slope_cm-1_per_GPa": 5.0, "kinetic_energy_and_motion": "O 62%, Al 35%; stretches Al–O and Cu–O"}, {"frequency_cm-1": 773, "symmetry": "A1g", "allowed_in": "Raman", "gruneisen_parameter": 1.09, "slope_cm-1_per_GPa": 4.6, "kinetic_energy_and_motion": "O 100%; stretches Cu–O and Al–O"}, {"frequency_cm-1": 811, "symmetry": "B1g", "allowed_in": "neither Raman nor infrared", "gruneisen_parameter": 1.11, "slope_cm-1_per_GPa": 5.0, "kinetic_energy_and_motion": "O 91%; stretches Cu–O"}, {"frequency_cm-1": 862, "symmetry": "B2u", "allowed_in": "neither Raman nor infrared", "gruneisen_parameter": 0.98, "slope_cm-1_per_GPa": 4.7, "kinetic_energy_and_motion": "O 61%, Al 39%; stretches Al–O"}], "bulk_modulus_GPa": 181, "percent_change_of_axes_for_1_percent_of_volume": {"a": 0.41, "c": 0.18}}, "measured": ["Measured on CuAlO2 (R-3m): bulk modulus 200 GPa (high-pressure X-ray diffraction)."], "structure": {"cell": {"a": 2.845, "c": 11.295}, "sites": [["Cu", "2c", "1/3", "2/3", 0.25], ["Al", "2a", 0, 0, 0], ["O", "4f", "1/3", "2/3", 0.0853]], "relaxed_in": "r²SCAN", "starting_structure": "a measured one from the Crystallography Open Database"}, "ground_state": {"method": "r²SCAN", "program": "dft", "energy_above_hull_meV_per_atom": 0, "magnetic_order": "none"}, "notes_on_the_results": {"notes": ["A separate calculation of its harmonic spectrum, by frozen waves, found no imaginary mode at its own wavevectors."]}, "run_times": {"this_property": ["r²SCAN relaxation in a fixed cell, 5 runs (8 atoms, 676 k-points): from 10 s (1 step) to 17 s (3 steps) on 4 vCPUs (AMD EPYC), summing to 66 s.", "r²SCAN DFPT Γ-point phonons with their ground state, 3 runs (8 atoms, 300 k-points): 13 to 15 s each on 16 vCPUs (AMD EPYC), summing to 43 s.", "Together these used 16 vCPU-minutes."]}}